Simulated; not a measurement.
{"formula": "Cr3B4", "space_group": "Immm", "property": "the formation energy and the cohesive energy", "method": {"name": "the RPA on formation and cohesion, starting from the crystal as relaxed in r²SCAN", "program": "VASP 6.6.1", "as_run": ["VASP calculated the energy by the RPA, with exact exchange, on r²SCAN's orbitals, for the structure that r²SCAN relaxed, and moved no atom."], "by_quantity": ["formation energy, cohesive energy: RPA"], "in_general": "Exact exchange plus correlation in the random-phase approximation (RPA), on r²SCAN's orbitals, for the relaxed crystal, its elements and most free atoms, without vibrations. It takes metals and magnets. In our tests it missed 41 measured formation enthalpies by 0.05 eV per atom on average, and r²SCAN by 0.07. Twelve light insulators' cohesive energies were 0.1 to 0.4 eV per atom below the measurements in Goldzak et al. (2022). VASP gives the exchange and correlation energies. In a second check, our DFT code repeats them for the crystal and most elements, but no free atom. Our own scripts combine and extrapolate runs with several cutoffs, k-meshes, boxes and frozen cores.", "caveats": ["In our two tests on magnetic alloys the RPA was no surer than r²SCAN: both came within 0.02 eV per atom of CoPt's measured formation enthalpy, and bound FePt about 0.1 too strongly.", "The error is judged from the changes with the k-mesh and from tests against a second program. The cohesive energy's error also has an allowance for the free atoms, which is largest, and partly a guess, for an open d shell. Both errors leave out the RPA's own error.", "The RPA's orbitals, r²SCAN's and not PBEsol's, were chosen here partly because they matched measured energies and volumes slightly better, in tests that may have included this crystal."]}, "notes": ["VASP calculated the energy by the RPA, with exact exchange, on r²SCAN's orbitals, for the structure that r²SCAN relaxed, and moved no atom.", "In our two tests on magnetic alloys the RPA was no surer than r²SCAN: both came within 0.02 eV per atom of CoPt's measured formation enthalpy, and bound FePt about 0.1 too strongly.", "Each code has its own such shift, which cancels in a formation energy as far as the atoms keep their elements' moments.", "The error is judged from the changes with the k-mesh and from tests against a second program. The cohesive energy's error also has an allowance for the free atoms, which is largest, and partly a guess, for an open d shell. Both errors leave out the RPA's own error. The calculations went as far as 48 k-points for Cr₃B₄, with reduced cutoffs on the finest mesh."], "values": {"formation_energy_by_the_RPA_in_eV_per_atom": -0.41, "cohesive_energy_by_the_RPA_in_eV_per_atom": 5.16}, "structure": {"cell": {"a": 2.913, "b": 3.066, "c": 12.849}, "sites": [["Cr", "2a", 0, 0, 0], ["Cr", "4j", 0.5, 0, 0.1853], ["B", "4i", 0, 0, 0.4337], ["B", "4j", 0.5, 0, 0.3592]], "relaxed_in": "r²SCAN", "starting_structure": "a measured one from the Crystallography Open Database"}, "notes_on_the_results": {"notes": ["Formation energy by the RPA: −0.41 ± 0.04 eV per atom, from antiferromagnetic bcc Cr (space group Im-3m) and α-rhombohedral B (space group R-3m), whose energies were found beforehand. r²SCAN makes the moments of metallic Cr too large, so the magnetic part of its energy is the RPA's on PBEsol's orbitals, which in VASP lowers the metal's energy by 0.10 eV for each Cr atom. Solid B is as r²SCAN+rVV10 relaxed it, and Cr as PBE did.", "r²SCAN itself gives a formation energy of −0.382 eV per atom.", "Cohesive energy by the RPA: 5.16 ± 0.07 eV per atom, from free atoms, without zero-point motion. For comparison, it gives 3.62 for antiferromagnetic bcc Cr and 5.59 for α-rhombohedral B, in eV per atom.", "r²SCAN itself gives a cohesive energy of 5.41 eV per atom.", "Cr₃B₄ was run with spin, in the magnetic order that it was relaxed in, and r²SCAN's orbitals give it up to 1.5 μB on an atom.", "The energy of Cr₃B₄ is lowered by an estimated 0.03 eV per atom, in step with its pure elements' when their magnetism is taken from PBEsol's orbitals, which give truer moments."], "on_the_method": {"uncertainty_of_the_calculation": {"formation energy": "0.04 eV per atom", "cohesive energy": "0.07 eV per atom"}}}, "run_times": {"this_calculation": ["Choice of k-meshes: 1 s on 4 vCPUs (Intel Xeon).", "VASP, r²SCAN ground state, 2 runs (14 atoms, spin-polarised): 53 s (6 k-points) and 2.3 h (2,592 k-points) on 16 vCPUs (AMD EPYC).", "VASP, RPA@r²SCAN total energy with its ground state (14 atoms, 6 k-points, 460 eV cutoff, all bands, 307 eV response cutoff, spin-polarised): 35 min on 32 vCPUs (AMD EPYC).", "VASP, RPA@r²SCAN total energy at reduced cutoffs with its ground state (14 atoms, 6 k-points, 380 eV cutoff, bands to 220 eV, 150 eV response cutoff, spin-polarised): 11 min on 16 vCPUs (AMD EPYC).", "VASP, RPA@r²SCAN total energy at reduced cutoffs with its ground state, 2 runs (14 atoms, 380 eV cutoff, bands to 220 eV, 150 eV response cutoff, spin-polarised): 26 min (24 k-points) and 76 min (48 k-points) on 32 vCPUs (AMD EPYC).", "Together these used 113 vCPU-hours."]}}